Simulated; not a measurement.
{"formula": "Cu2CdGeTe2Se2", "space_group": "Fmm2", "property": "point defect", "of": {"defect": "Al on Ge's site"}, "method": {"name": "r²SCAN+rVV10 supercell at one k-point, searched from several starting structures in PBEsol, corrected for its size, and set against HSE06's band edges", "program": "VASP 6.6.1, with our DFT code for the band edges and the permittivity, and pydefect 0.10.1 for the correction", "known_error": "Twenty-four acceptors' levels were 0.26 eV from measured ones on average, and mostly too deep; formation energies were 0.5 eV off for Schottky and Frenkel pairs, nearly all in halides, and a like calculation of neutral oxygen vacancies was 0.8 eV off; those tests had no host whose gap r²SCAN closes."}, "notes": ["Charges from +1 to −1 were calculated, in a supercell of 48 atoms whose images lie 11.0 Å apart. There, at one mean-value k-point, away from Γ, VASP relaxed eight defect structures with PBEsol, and then, with r²SCAN+rVV10, the best at each charge that the defect held. A relaxation stops, often at its first step in the second functional, once it is predicted to gain under 4 meV more in the first or 8 meV in the second, and that gain is counted. One that runs out of steps may have up to 50 meV left. The size correction (after Kumagai and Oba) uses a static permittivity of 12.8 to 13.6 by axis, from our DFT code's perturbation theory with r²SCAN. That functional gives this crystal a direct gap of only 0.06 eV, so the permittivity is a rough one, from a coarse k-mesh that avoids the points of high symmetry.", "The remaining notes are on the crystal's structure and ground state.", "r²SCAN+rVV10 puts Cu's and Ag's filled d levels too high, so such a compound's gap is typically 0.6 to 1.1 eV too narrow, and can close."], "caution": "Some of these results are doubtful; see the notes after them.", "structure": {"cell": {"a": 8.407, "b": 8.452, "c": 11.439}, "sites": [["Cu", "8b", 0.25, 0.25, 0], ["Cd", "4a", 0, 0, 0.2255], ["Ge", "4a", 0, 0, 0.732], ["Te", "8c", 0, 0.2381, 0.8752], ["Se", "8d", 0.2285, 0, 0.6016]], "relaxed_in": "r²SCAN+rVV10", "starting_structure": "a calculated one from the Open Quantum Materials Database"}, "values": {"host_band_gap_eV": 0.61, "stable_charges": [0, -1], "transition_levels": [{"charges": "0/-1", "above_valence_band_eV": 0.03, "below_conduction_band_eV": 0.58, "kind": "shallow acceptor"}], "formation_energy_with_fermi_level_at_valence_band_top_eV": {"0": 0.84, "-1": 0.87}, "formation_energy_with_fermi_level_in_mid_gap_eV": 0.57, "growth_for_these_energies": {"favours_the_defect": "most", "chemical_potentials_from_elements_at_0_K_eV": {"Al": -1.86, "Ge": 0.0}, "in_equilibrium_with": ["the phases into which the crystal would decompose, in its place", "elemental Ge", "solid CdSe from the Materials Project", "solid GeTe from Alexandria", "solid Cu₅Ge₂Se₇ (structure by analogy)", "solid Cu₃GeTe₄ (structure by analogy)", "solid CdAl₂Se₄ from the Materials Project"]}}, "ground_state": {"method": "r²SCAN+rVV10", "program": "our DFT code", "energy_above_hull_meV_per_atom": 30, "magnetic_order": "none"}, "notes_on_the_results": {"notes": ["Aligned by the mean electrostatic potential, HSE06's valence-band top lies 0.42 eV below r²SCAN+rVV10's, and its conduction-band bottom 0.15 eV above r²SCAN+rVV10's, whose gap is 0.04 eV with the supercell's settings. Since its bands meet or nearly do, r²SCAN+rVV10's edges needn't be the same states as HSE06's, so whatever rests on them is rough. Spin–orbit coupling is left out, and may narrow that gap by up to a few tenths of an eV. Unless it is said below, a deep level stays put while those edges move, so its depth changes by that edge's shift.", "The level (0/−1) is shallow: no deeper state of its hole was found by a search that began in PBEsol, and a hydrogen-like model with a calculated band mass of 0.39 free-electron masses binds it by roughly 0.03 eV.", "At a charge of −1, it has 2 Se at 2.40 Å and 2 Te at 2.58 Å, where Ge had 2 Se at 2.43 Å and 2 Te at 2.59 Å.", "These energies put the crystal 30 meV per atom above its competing phases of other formulas, which is within the functional's error, so it is taken as level with them, which narrows the chemical potentials' range or fixes them.", "With so narrow a gap in r²SCAN the bands are far from parabolic, so the band mass is rough, and so is a shallow level's depth. Only the nearest neighbours are listed, so longer bonds may be left out."]}, "run_times": {"this_property": ["Our DFT code, r²SCAN single point, 2 runs (8 atoms): 12 s (4×4×4 k-mesh) and 37 s (432 k-points) on 4 vCPUs (AMD EPYC).", "Our DFT code, r²SCAN single point with band energies (8 atoms, 245 k-points, bands at 183 k-points): 16 s on 16 vCPUs (AMD EPYC).", "Our DFT code, r²SCAN single point with band energies, 3 runs (8 atoms): from 17 s (5×5×5 k-mesh, bands at 4 k-points) to 25 s (245 k-points, bands at 4 k-points) on 4 vCPUs (AMD EPYC), summing to 64 s.", "Our DFT code, HSE06 single point with band energies, 2 runs (8 atoms, 75 k-points): 90 s (bands at 4 k-points) and 1.7 min (bands at 3 k-points) on 16 vCPUs (AMD EPYC).", "Our DFT code, HSE06 single point (8 atoms, 75 k-points): 66 s on 16 vCPUs (AMD EPYC).", "Our DFT code, r²SCAN DFPT permittivity and Born charges with their ground state (8 atoms, 45 k-points): 14 min on 4 vCPUs (AMD EPYC).", "Our DFT code, r²SCAN DFPT Γ-point phonons with their ground state (8 atoms, 45 k-points): 14 min on 16 vCPUs (AMD EPYC).", "pydefect, finite-size charge corrections, 7 runs: 2 s each on 4 vCPUs, summing to 14 s.", "Its runs, timed or not, include those on the perfect crystal, and any on an element, but not those behind its hull of competing phases."]}}